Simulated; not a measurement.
{"step": "Ir(C2H4)2(Cp)* + H* → Ir(C2H4)2* + CpH*", "abbreviations": {"CpH": "cyclopentadiene, C5H6", "Cp": "cyclopentadienyl, C5H5"}, "face": "Ir(111)", "about": "Part of a network of reactions for the thermal atomic layer deposition of Ir on itself. The slab was cut from the crystal at rev-vdW-DF2's lattice (a = 3.859 Å), and is 11.1 Å thick, with its lowest 67% of atoms held. In rev-vdW-DF2's tests of this slab with Cl, CO and an adatom, a finer k-mesh than the energies' moved an energy of adsorption by up to 0.02 eV (1.0%), a wider cell (where the site was the same) by 0.05 eV (2.3%), and more held layers by 0.06 eV (2.9%), where the percentages are of those energies' mean size.", "method": "Plane-wave PAW DFT in our DFT code. rev-vdW-DF2 made the structures and vibrations, from starts that learned potentials proposed, and r²SCAN+rVV10, optB88-vdW and RPBE are single points on those structures. optB88-vdW is close kin to rev-vdW-DF2, so their agreement shows little, and RPBE has no dispersion, so it binds large fragments too weakly. A star marks what is adsorbed. Each fragment is alone in its cell on a clean face, where a film that grows is crowded and rough. Energies are electronic, with no zero-point energy unless they say so. The slab is Ir150, with its lowest 100 atoms held, in a cell of 1.61 nm² by 32.5 Å, with a dipole correction. Its k-mesh is 2×2 shifted for structures and 3×3 shifted for energies, which are extrapolated from a Gaussian smearing of 0.2 eV. Each energy had a search for lower electronic states. rev-vdW-DF2's also tested for a magnet, and the other methods have spin only where it found one. Wavenumbers are with the slab held still, so by the reduced mass the stretch of a bond to one of its atoms is too low, by up to about half where that atom is much the lighter. Reactants and products are each at their lowest found, and apart, from runs that aren't among those timed here. For a metal complex that any cycle doses, a whole silane, H2, O2, O3 and N2O, that is only among the forms in which it lands from the gas. Atoms count as bonded within 1.22 times the sum of their covalent radii plus 0.1 Å, and hollows of different stacking aren't told apart.", "search": "The learned potential PET-MAD began 64 scans, and refined the lowest. Another learned potential climbed from 32 copies of the lowest tops. DFT tried 4 of the lowest paths, and a lower one may exist. Moves between sites and conformers are taken to be faster than the step. One calculator jumped between all these structures, which is the likely cause of any warning on its trajectory's energy.", "known_errors": ["Against 15 barriers of small molecules on Ru, Rh, Ir and NiAl, derived from measurements (three are those of functionals that match molecular beams, one of them RPBE), the mean absolute error was 0.41 eV (46% of the mean size) in rev-vdW-DF2, 0.50 (55%) in r²SCAN+rVV10, 0.35 (39%) in optB88-vdW and 0.16 (18%) in RPBE. On average rev-vdW-DF2 put the 7 from the gas 0.56 eV (77%) too low, the 5 splittings on the surface 0.29 eV (31%) too low and the 3 recombinations 0.28 eV (22%) too high. In rev-vdW-DF2, 29 differences between them of over 0.2 eV (0.87 on average) were 58% off, and 86% had the right sign. So rev-vdW-DF2 missed our pass mark (0.2 eV and 25%, with differences under 50% off and 85% right in sign). RPBE met it. Trends between faces are barely tested. No measured case had a halogen, a precursor or a large ligand, or was on Mo or a silicide.", "In all 26 whole reactions that were checked against tabulated enthalpies (of metal halides, carbonyls and RuO₄), all four methods put the way from the gaseous precursor to the film too far uphill, by a mean 1.6 to 1.9 eV a molecule (47% to 57% of the mean size). Their spread doesn't show this error, and how it's shared among the steps is unknown.", "A random 162 steps were searched again on PET-MAD alone, about three times as hard and from another seed. In rev-vdW-DF2 its top was over 0.1 eV lower (about 14% of a typical barrier) in 24, and that much higher in 11. Only 10 of the lower ones were converged saddles that lead to the products, and those were at most 0.5 eV lower.", "As a test of the program alone, VASP made r²SCAN+rVV10 single points on the same structures for 1099 steps of smaller fragments without spin. Its barriers differed from our DFT code's by a mean 0.004 eV (0.6% of their mean size), and by at most 0.03."], "outcome": "On the lowest proposed path DFT couldn't converge this step's saddle, so the barrier is only an estimate, which may be too high or too low. The top is no stationary point: DFT relaxed it with its reacting coordinates held where PET-MAD's path was highest, and with springs on any other bond within the adsorbate that was about to part. Its distances from the slab were held too, as a first relaxation slid away from that point or was otherwise unsound. ", "reaction_energy_eV": {"rev-vdW-DF2": -2.37, "r²SCAN+rVV10": -2.6, "optB88-vdW": -2.29, "RPBE": -1.52, "range": "1.08 eV, 49% of their mean size (0.31 eV without RPBE)", "signs": "agree"}, "in_rev-vdW-DF2": {"apart": {"Ir(C2H4)2(Cp)*": "C to 1 Ir", "H*": "H to 1 Ir", "Ir(C2H4)2*": "Ir to 3 Ir; C to 1 Ir", "CpH*": "C to 1 Ir (×4)"}, "at_the_top": {"bonds_to_the_slab_Å": {"C14–Ir(s)": [2.19], "C20–Ir(s)": [2.12], "C22–Ir(s)": [2.13], "H24–Ir(s)": [1.81, 1.92]}, "own_bonds_Å": {"Ir1–C2": 2.1, "Ir1–C5": 2.11, "C2–C5": 1.43, "Ir1–C8": 2.1, "Ir1–C11": 2.09, "C8–C11": 1.43, "C14–C16": 1.46, "C16–C18": 1.38, "Ir1–C20": 2.24, "C18–C20": 1.47, "Ir1–H21": 1.95, "C20–H21": 1.16, "C14–C22": 1.52, "C20–C22": 1.52}, "bader_charge_e": 0.03, "bader_charges_e": {"Ir1": 0.49, "C2": -0.07, "C5": -0.05, "C8": -0.09, "C11": -0.09, "C14": -0.09, "C16": -0.03, "C18": -0.07, "C20": -0.24, "C22": -0.12}, "work_function_eV": {"clean": 5.75, "with_it": 4.31}, "d_band_centre_of_the_bonded_atoms_when_clean_eV": -2.13, "largest_move_of_a_slab_atom_Å": 0.18, "structure_Å": "Ir1 0.00 0.00 4.04; C2 -1.51 1.44 4.30; H3 -1.71 1.96 3.35; H4 -1.31 2.10 5.15; C5 -2.05 0.14 4.52; H6 -2.27 -0.18 5.54; H7 -2.66 -0.34 3.75; C8 0.39 -0.29 6.08; H9 1.45 -0.08 6.29; H10 -0.30 0.23 6.75; C11 0.01 -1.52 5.47; H12 -0.95 -1.99 5.68; H13 0.79 -2.23 5.17; C14 3.08 0.64 2.20; H15 4.00 0.19 2.58; C16 2.63 1.92 2.75; H17 3.31 2.71 3.08; C18 1.25 2.00 2.72; H19 0.66 2.88 2.95; C20 0.74 0.78 2.07; H21 -0.37 0.45 2.18; C22 1.86 -0.24 2.06; H23 1.75 -1.05 2.85; H24 3.24 -2.06 1.06; Ir(s) 3.37 1.10 0.09; Ir(s) 0.53 1.11 -0.01; Ir(s) 1.90 -1.23 0.17; Ir(s) 3.32 -3.67 0.02"}}, "notes": ["Ir(C2H4)2(Cp)* is taken as it lands from the gas, with no full bond from its Ir to the slab. A form with one may be much lower, and may be the one in which it lands on another face.", "Whatever has over nine atoms other than H is in a wider cell than the rest. Each energy is taken against its own cell's clean slab."], "run_times": ["a search for a fragment's poses with the learned potential PET-MAD (173 atoms): 1,392 s on 16 vCPUs (AMD EPYC).", "a search for a step's saddles with the learned potential PET-MAD (174 atoms): 10,931 s on 16 vCPUs (AMD EPYC).", "rev-vdW-DF2 search for a saddle and its ends in our DFT code, with the learned potential PET-MAD choosing the steps (174 atoms): 21,623 s on 16 vCPUs (Intel Xeon).", "rev-vdW-DF2 relaxation of a slab in our DFT code (150 atoms): 177 s on 16 vCPUs (AMD EPYC).", "a run of our DFT code that needed more memory, 2 runs (150 to 174 atoms): 257 to 289 s each on 16 vCPUs (AMD EPYC).", "rev-vdW-DF2 single point on a slab in our DFT code, with a search for lower electronic states, 2 runs (150 to 174 atoms): 979 to 1,433 s each on 32 vCPUs (AMD EPYC, Intel Xeon).", "r²SCAN+rVV10 single point on a slab in our DFT code, with a search for lower electronic states, 2 runs (150 to 174 atoms): 796 to 1,966 s each on 16 vCPUs (AMD EPYC, Intel Xeon).", "optB88-vdW single point on a slab in our DFT code, with a search for lower electronic states, 2 runs (150 to 174 atoms): 234 to 640 s each on 16 vCPUs (AMD EPYC, Intel Xeon).", "RPBE single point on a slab in our DFT code, with a search for lower electronic states, 2 runs (150 to 174 atoms): 158 to 211 s each on 16 vCPUs (AMD EPYC).", "rev-vdW-DF2 single point on a slab in our DFT code, with a search for lower electronic states (150 atoms): 92 s on 16 vCPUs (AMD EPYC).", "searches for saddles and their ends with a learned potential, and not DFT (174 atoms): 31 s on one shared H100.", "rev-vdW-DF2 relaxation of a held top in our DFT code, with the learned potential PET-MAD choosing the steps (174 atoms): 272 s on 16 vCPUs (AMD EPYC).", "rev-vdW-DF2 force constants of an adsorbate by finite differences in our DFT code, 4 runs (174 atoms): 2,180 to 3,441 s each on 16 vCPUs (AMD EPYC, Intel Xeon)."]}